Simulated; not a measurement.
{"property": "capture of carriers at a defect's level", "host": "bixbyite Sc₂O₃", "formula": "Sc2O3", "space_group": "Ia-3", "defect": "a vacancy of O", "symbol": "v_O", "level": "(0/-1)", "series": ["Capture at the levels of v_O in bixbyite Sc₂O₃", "Capture at the (0/-1) level of v_O in bixbyite Sc₂O₃, alone and with a neighbouring defect", "Capture at the (0/-1) level of defects on a site of O in bixbyite Sc₂O₃", "Capture at the (0/-1) level of a vacancy on an anion's site, in several hosts"], "method": "Every value is calculated by DFT, and not measured, in our plane-wave PAW DFT code. Each is under its method's name: the screened hybrid HSE06; DD-r²SCAN, which is r²SCAN with a share of 1/ε∞ = 0.235 of unscreened exact exchange; the middle-range hybrid HISS; or plain r²SCAN, whose gap is too narrow. The cell has 160 sites, on r²SCAN's lattice, with one mean-value k-point and smooth cutoffs centred on 510 eV (HSE06 and HISS) and 540 eV (DD-r²SCAN and r²SCAN). Each charge's start came from a search of many sites, shapes and spins in r²SCAN and HSE06, on an earlier build. HSE06 relaxed those starts. To find two states that a downhill path joins, one charge's structure is then given the other charge and relaxed. Each method relaxed both states at those spins, and followed each along the line through the minima, with closed shells kept unpolarised. Lower electronic states were searched for at both minima's structures, and not at the other points. The points take a looser SCF tolerance than the default, which moved a test's energy by under 0.2 meV. Where the carrier leaves its orbital on the defect, the difference of the two curves is extended as a straight line. Levels have Kumagai and Oba's correction (Phys. Rev. B 89, 195205), and count from that method's own band edges. The ions beyond the cell are added, as a second vibration that a point charge displaces, to the relaxation energies, Huang–Rhys factors, light, barriers and cross-sections. Cross-sections follow Alkauskas, Yan and Van de Walle (Phys. Rev. B 90, 075202), on each method's anharmonic curves. All take HSE06's electron–phonon coupling with the bands within 26 meV of the edge, uncorrected for the cell's charge, and a point charge's Sommerfeld factor at HSE06's harmonic mean mass. That analysis is by our own code. There is no spin–orbit coupling, dispersion term, vibrational entropy or narrowing of the gap by vibrations.", "lab_check": {"result": "This kind missed most of the marks that were set before it was compared with measurements. Only its levels passed. The figures are HSE06's, mostly for Si, Ge and GaN, and no gate oxide or silicon nitride was checked.", "levels": "Passed in HSE06 and DD-r²SCAN, and missed in the other two. 55 of 57 were found, and missed by 0.13 eV on average (10% of the gap), and by up to 0.67. DD-r²SCAN's missed by 0.13, HISS's by 0.18 and r²SCAN's by 0.28. Differences within a host missed by 0.14 eV, which is 90% of their mean size, though those over 0.2 eV had the right sign in 93% of pairs. The only three in oxides (Ga₂O₃ and ZnO) were all about 0.4 eV too shallow (34 to 71% of their depth). HSE06's gaps of GaN and AlN are 8% too narrow, and the other hybrids' 5 to 16% too wide. Oxides' gaps may be further off.", "relaxation_energies": "Missed. 20 were too large by 0.17 eV on average (53% of the measured mean), as an offset and not a factor, and the other hybrids' were larger still. In GaN about 0.07 eV of that comes from how the measured ones are defined. Changes within a host were good to 28%, and those over 0.1 eV had the right sign in 96% of pairs. Ten phonon energies were 37% too low, largely as they leave out the ions beyond the cell.", "light": "Missed. All 16 energies were too low, by 0.45 eV on average (17%; DD-r²SCAN's missed by 12% and HISS's by 11%) and by up to 1.3 in ZnO, though changes over 0.2 eV within a host all had the right sign. Ten widths in GaN were within 11% on average, but their order was unreliable.", "cross_sections": "Missed badly. 30 of 44 got a value. The 16 that release under three times their relaxation energy were off by a median factor of 10, and by up to 10⁵. The other 14 were off by a median factor of about 6,000, and by up to 10¹⁰ or more, nearly all too low, as were all 7 at attractive centres.", "barriers": "Missed. The cross-sections' own had a value for only 11, which missed by 0.02 eV on average, or as much as their size. Of the 16 classical barriers on the curves, 8 were under 0.1 eV, and the rest were 0.12 to 2.3 eV. So a high barrier or a small cross-section here doesn't show that the real capture is slow."}, "known_error": "A random sample, of 69 levels of 25 defects, was repeated in HSE06 in a cell about twice as large, at one k-point. In gaps over 2 eV the levels moved by 0.3% of the gap on average, the relaxation energies by 1.5% of their mean and the barriers by 5% of theirs. In narrower gaps those were 1.3%, 7% and 27%, the last mostly in a few cases. Cross-sections typically moved under twofold, but at worst by over 10⁵ (in Ge). By the later, fuller set of those repeats, about one in nine distances between the minima, and one in seven Huang–Rhys factors, moved by 10% or more. Searching 26 crossings in all coordinates changed their barriers by about 20% of their mean, and lowered 5 by over 0.1 eV. In a small cell, VASP's HSE06 repeated 172 sums of the two relaxation energies to 0.3% of their mean in the wider gaps, and to 0.5% in the narrower. In one more it ended in another electronic state, and was 55% higher. A barrier that rests on an extended curve is rough. Searching 61 defects again, with three times the random moves, found a lower state at 7 of their 183 stable charges (4%).", "definitions": "Q is the mass-weighted distance along the straight line from the higher charge's minimum (x = 0) to the lower's (x = 1). A charge's relaxation energy is its energy at the other's structure above its own minimum. Its phonon energy is from the cell's curvature along Q about that minimum, and its Huang–Rhys factor counts the phonons in its relaxation. A barrier on the curves is the least classical energy at which the two states meet, with the carrier at its band's edge. Tunnelling or a crossing off the line can make a real activation energy far lower, and a repulsive centre's field adds to it. Marcus's is (released − λ)²/4λ, for the mean relaxation energy λ, where the two are within twofold. A capture is inverted if it releases more than the final charge's relaxation energy. Light's energies are vertical ones, between the level and that band's edge. They're given where they lie in the gap and both charges keep the carrier on the defect, and don't show that it glows. A width is at half height, for a Gaussian. It takes one vibration along the line for all those in the cell, and so is narrower than they would give wherever soft and stiff ones both take part. A cross-section is for direct capture by many phonons alone, into one final structure, and is the coefficient over √(3kT/m), with the density-of-states mass. It leaves out capture through excited or hydrogen-like states, other vibrations, Auger capture and light, so a real one can be far larger. The carrier is taken to be in its band, though many oxides trap holes by themselves. A host's atom between the sites, with an empty site beside it, has sometimes just swung aside by about 1 Å, with its bonds whole. A small v is a vacancy.", "notes_with_values_in_HSE06_unless_they_name_another_method": ["Some of these results are doubtful; see the notes after them."], "band_gap_eV": {"HSE06": 5.71, "DD-r²SCAN": 6.71, "HISS": 6.65, "r²SCAN": 4.44}, "level_above_valence_band_eV": {"HSE06": 5.45, "DD-r²SCAN": 6.02, "HISS": 6.21, "r²SCAN": 4.54}, "distance_between_the_minima_u½Å": {"HSE06": 1.47, "DD-r²SCAN": 1.49, "HISS": 1.5, "r²SCAN": 1.27}, "longest_move_of_an_atom_Å": {"HSE06": 0.12, "DD-r²SCAN": 0.12, "HISS": 0.12, "r²SCAN": 0.09}, "part_of_each_relaxation_energy_from_ions_beyond_the_cell_eV": 0.29, "states": [{"charge": 0, "net_spin_μB": 0, "structure_in_HSE06": "A 4-fold site of O is empty.", "relaxation_energy_eV": {"HSE06": 0.81, "DD-r²SCAN": 0.85, "HISS": 0.87, "r²SCAN": 0.68}, "phonon_energy_meV": {"HSE06": 45, "DD-r²SCAN": 46, "HISS": 47, "r²SCAN": 45}, "Huang_Rhys_factor": {"HSE06": 15.0, "DD-r²SCAN": 15.0, "HISS": 16.0, "r²SCAN": 12.0}}, {"charge": -1, "net_spin_μB": 1, "structure_in_HSE06": "A 4-fold site of O is empty.", "relaxation_is_a_rough_one_from_an_extended_curve_in": "r²SCAN", "relaxation_energy_eV": {"HSE06": 0.66, "DD-r²SCAN": 0.72, "HISS": 0.74, "r²SCAN": 0.57}, "phonon_energy_meV": {"HSE06": 41, "DD-r²SCAN": 42, "HISS": 43, "r²SCAN": 39}, "Huang_Rhys_factor": {"HSE06": 12.0, "DD-r²SCAN": 14.0, "HISS": 14.0, "r²SCAN": 11.0}}], "electron_capture": {"reaction": "v_O(0) + e⁻ → v_O(-1)", "centre": "neutral", "energy_released_eV": {"HSE06": 0.25, "DD-r²SCAN": 0.69, "HISS": 0.44, "r²SCAN": -0.1}, "barrier_on_the_curves_eV": {"HSE06": 0.08, "DD-r²SCAN": 0.0, "HISS": 0.04}, "Marcus's_barrier_eV": {"HSE06": 0.08, "DD-r²SCAN": 0.0, "HISS": 0.04, "r²SCAN": 0.21}, "absorbed_light_that_frees_the_carrier_eV": {"HSE06": 1.06, "DD-r²SCAN": 1.54, "HISS": 1.31, "r²SCAN": 0.58}, "direct_multiphonon_cross_section_at_300_K_cm²": {"HSE06": 2.8e-15, "DD-r²SCAN": 3.8e-14, "HISS": 1.1e-14, "r²SCAN": 6.3e-18}, "its_range_among_the_hybrids_in_decades": 1.1, "in_HSE06": {"coupling_eV_per_u½Å": 0.076, "coupling_taken_at": "v_O(-1)", "Sommerfeld_factor_at_300_K": 1.0, "coefficient_at_300_K_cm³_per_s": 3.2e-08, "cross_section_cm²": {"150 K": 2.7e-15, "450 K": 3.3e-15}, "its_activation_energy_near_300_K_eV": 0.01}}, "hole_capture": {"reaction": "v_O(-1) + h⁺ → v_O(0)", "centre": "attractive", "energy_released_eV": {"HSE06": 5.45, "DD-r²SCAN": 6.02, "HISS": 6.21, "r²SCAN": 4.54}, "barrier_on_the_curves_eV": {"HSE06": "over 2.5", "DD-r²SCAN": "over 2.5", "HISS": "over 2.5", "r²SCAN": "over 2.5"}, "Marcus's_barrier_eV": {"HSE06": "over 2.5", "DD-r²SCAN": "over 2.5", "HISS": "over 2.5", "r²SCAN": "over 2.5"}, "emitted_light_eV": {"HSE06": 4.65, "DD-r²SCAN": 5.17, "HISS": 5.34, "r²SCAN": 3.86}, "its_width_at_0_K_eV": {"HSE06": 0.53, "DD-r²SCAN": 0.54, "HISS": 0.55, "r²SCAN": 0.5}, "doubts_on_the_cross_section": "In HSE06 the capture releases over three times its relaxation energy, where one vibration gives far too little, and other routes usually take over. An attractive centre often captures much faster through its hydrogen-like states.", "direct_multiphonon_cross_section_at_300_K_cm²": {"HSE06": "under 1e-24", "DD-r²SCAN": "under 1e-24", "HISS": "under 1e-24", "r²SCAN": "under 1e-24"}, "in_HSE06": {"coupling_eV_per_u½Å": 0.0043, "coupling_taken_at": "v_O(0)", "Sommerfeld_factor_at_300_K": 13.0}}, "agreement_between_methods": {"the_level_lies": {"in the gap's upper half": "HSE06, DD-r²SCAN and HISS", "outside the gap": "r²SCAN"}, "the_lower_barrier_on_the_curves_is": {"the electron's": "HSE06, DD-r²SCAN, HISS and r²SCAN"}, "the_electron's_capture_is": {"not inverted": "HSE06, DD-r²SCAN, HISS and r²SCAN"}, "the_hole's_capture_is": {"inverted": "HSE06, DD-r²SCAN, HISS and r²SCAN"}, "range_of_λ_among_the_hybrids_as_percent_of_its_mean": 10}, "atoms_in_HSE06": {"orbital_that_takes_the_carrier": "By Löwdin's projections at x = 0.5 and one k-point, which can make like atoms differ, it has 32% on Sc1 (mostly d), 12% on Sc2 (mostly d), 11% on Sc3 (mostly d), 9% on Sc6 (mostly d), 7% on Sc4 (mostly d) and 6% on Sc5 (mostly d), and 3% on the half of the atoms that is furthest from the defect.", "bonds_and_near_distances_that_change_most_Å_from_0_to_-1": ["Sc3–Sc1 3.791 → 3.608", "Sc1–O5 2.125 → 2.251", "Sc1–O8 2.158 → 2.249", "Sc2–Sc1 3.768 → 3.680", "O9–Sc6 2.124 → 2.209", "Sc3–O7 2.115 → 2.198", "Sc1–Sc4 3.290 → 3.215", "Sc7–O6 2.106 → 2.048", "O6–Sc1 2.121 → 2.173"], "shortest_distances_between_a_vacancy's_neighbours_Å": ["Sc–Sc 3.29 → 3.21 (3.26 in the perfect crystal)", "Sc–Sc 3.28 → 3.25 (3.24 in the perfect crystal)", "Sc–Sc 3.31 → 3.27 (3.26 in the perfect crystal)", "Sc–Sc 3.32 → 3.30 (3.24 in the perfect crystal)", "Sc–Sc 3.79 → 3.61 (3.75 in the perfect crystal)", "Sc–Sc 3.77 → 3.68 (3.73 in the perfect crystal)"], "columns": "atom | place at x = 0, in Å from the defect's middle | move to x = 1, in Å | moments at x = 0 and 1, in μB", "nearest_atoms": ["Sc1 | 1.08 -1.52 0.94 | 0.01 0.09 -0.08 | 0.00 0.33", "Sc2 | -1.41 1.31 0.96 | 0.02 -0.03 0.01 | 0.00 0.09", "Sc3 | 0.75 1.31 -1.56 | 0.04 -0.06 0.04 | 0.00 0.09", "Sc4 | -1.41 -1.17 -1.19 | 0.02 0.01 0.01 | 0.00 0.03", "O1 | -0.10 -2.63 -0.45 | 0.01 -0.02 0.00 | 0.00 0.01", "O2 | -0.45 2.63 -0.35 | 0.01 -0.02 0.01 | 0.00 -0.01", "O3 | -0.44 -0.09 -2.67 | -0.01 0.00 -0.01 | 0.00 0.00", "O4 | -2.65 0.35 -0.44 | -0.01 0.00 0.00 | 0.00 0.00", "O5 | -0.45 -2.24 2.23 | -0.03 -0.02 0.02 | 0.00 0.01", "O6 | 2.59 -2.25 -0.35 | 0.05 -0.07 -0.01 | 0.00 0.02", "Sc5 | 3.52 1.28 0.93 | -0.04 -0.03 -0.03 | 0.00 0.07", "O7 | -0.02 2.59 -3.06 | 0.00 0.00 -0.01 | 0.00 0.00", "Sc6 | 3.52 -1.17 -1.87 | -0.07 0.04 0.03 | 0.00 0.11", "O8 | 2.24 -2.69 2.33 | 0.00 0.01 0.00 | 0.00 0.00", "Sc7 | 3.52 -3.63 0.94 | -0.01 -0.01 0.01 | 0.00 0.01", "O9 | 4.82 -2.69 -2.59 | -0.01 0.00 0.00 | 0.00 0.00"]}, "curves_in_HSE06": {"columns": "x | Q in u½Å | the cell's energy in eV above its own minimum, of v_O(0) | of v_O(-1). Brackets mark a point that the curve leaves out, as one charge's electrons are changing their state there or before it, and a dash one that wasn't obtained.", "points": ["-2.14 | -3.16 | 2.608 | –", "-1.59 | -2.34 | 1.407 | –", "-1.05 | -1.55 | 0.606 | –", "-0.52 | -0.76 | 0.143 | (0.589)", "0.00 | 0.00 | 0.000 | 0.373", "0.25 | 0.37 | 0.033 | 0.222", "0.50 | 0.74 | 0.132 | 0.103", "0.75 | 1.11 | 0.295 | 0.026", "1.00 | 1.47 | 0.522 | 0.000", "1.58 | 2.33 | 1.290 | 0.150", "2.15 | 3.17 | 2.376 | 0.609", "2.73 | 4.03 | 3.808 | 1.406", "3.34 | 4.92 | 5.657 | 2.606"]}, "host_crystal": {"primitive_cell_Å": ["4.9169 4.9169 4.9169", "4.9169 -4.9169 -4.9169", "-4.9169 4.9169 -4.9169"], "supercell_matrix": [[1, 2, 1], [-2, -1, -1], [-1, 0, 1]], "nearest_image_Å": 13.9, "means_over_directions_in_r²SCAN": {"optical_permittivity": 4.26, "static_permittivity": 15.6, "mean_longitudinal_optical_phonon_meV": 87}, "masses_of_one_band_and_valley_in_HSE06": {"electron": {"density_of_states": 1.1, "harmonic_mean": 1.1}, "hole": {"density_of_states": 6.8, "harmonic_mean": 1.6}}}, "notes_on_the_results": {"notes_with_values_in_HSE06_unless_they_name_another_method": ["In r²SCAN the level lies outside the gap, so one of the two charges would give up its carrier to a band."]}, "run_times": ["HSE06 relaxation and search for lower electronic states in our DFT code, 3 runs (159 atoms): 28 to 34 s each on one H100.", "HSE06 in our DFT code: both charges' relaxations, the points of both curves, and the searches for lower electronic states (159 atoms): 202 s on one H100.", "HSE06 relaxation of the perfect supercell, and band edges in the primitive cell, in our DFT code (160 atoms): 14 s on one H100.", "HSE06 electron–phonon couplings with the band edges in our DFT code (159 atoms): 159 s on one H100.", "DD-r²SCAN in our DFT code: both charges' relaxations, the points of both curves, and the searches for lower electronic states (159 atoms): 337 s on one H100.", "DD-r²SCAN relaxation of the perfect supercell, and band edges in the primitive cell, in our DFT code (160 atoms): 17 s on one H100.", "HISS in our DFT code: both charges' relaxations, the points of both curves, and the searches for lower electronic states (159 atoms): 263 s on one H100.", "HISS relaxation of the perfect supercell, and band edges in the primitive cell, in our DFT code (160 atoms): 27 s on one H100.", "r²SCAN in our DFT code: both charges' relaxations, the points of both curves, and the searches for lower electronic states (159 atoms): 1,425 s on 32 vCPUs (AMD EPYC 9755).", "r²SCAN relaxation of the perfect supercell, and band edges in the primitive cell, in our DFT code (160 atoms): 42 s on 32 vCPUs (AMD EPYC)."]}